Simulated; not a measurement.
{"formula": "LiPb2B5O10", "space_group": "P2_1/m", "property": "refractive index and optical absorption", "method": {"name": "r²SCAN by independent particles, moved to HSE06's gap, without excitons, local fields, phonons or spin–orbit coupling", "program": "dft", "known_error": "In our tests on 54 crystals with direct gaps over 1.2 eV, it missed the refractive index measured below the gap by 3% on average, while Abbe numbers were about a quarter too high, and absorption near the edge was often only half the measured."}, "notes": ["If p, d or f levels of Pb form a band edge, spin–orbit coupling mixes them, which can brighten a weak or forbidden transition, though not one that parity forbids, and can shrink the spread between polarisations.", "The onsets share the error of HSE06's gap. In our tests on 56 compounds of Tl, Pb or Bi, HSE06 without spin–orbit coupling missed the measured gap by 0.5 eV on average, and was usually too wide.", "Coordinates of k are in the reciprocal axes of the conventional cell.", "The remaining notes are on the crystal's structure and ground state.", "The gap in r²SCAN is typically 20 to 30% too narrow, by our tests.", "With spin–orbit coupling a gap in r²SCAN is usually too narrow, so it needn't be nearer the real one than the gap without."], "caution": "Some of these results are doubtful; see the notes after them.", "values": {"refractive_index_at_long_wavelengths": 1.83, "electronic_permittivity": 3.34, "refractive_index_at_589_nm": 1.86, "refractive_index_at_589_nm_by_polarisation": {"at 53° from c": 1.85, "at 35° from a": 1.85, "along b": 1.87}, "birefringence_at_long_wavelengths": 0.025, "birefringence_at_589_nm": 0.027, "abbe_number": 37, "onset_of_direct_absorption_at_1_per_μm_eV": 5.3, "onset_above_band_gap_eV": 0.54, "onset_of_direct_absorption_at_10_per_μm_eV": 5.59, "direct_absorption_at_589_nm_per_μm": 0, "efficiency_of_an_ideal_solar_cell_0.5_μm_thick_by_direct_absorption_percent": 0.0}, "structure": {"cell": {"a": 4.415, "b": 14.066, "c": 6.897, "beta": 107.79}, "sites": [["Li", "2e", 0.0681, 0.25, 0.0225], ["Pb", "4f", 0.392, 0.5814, 0.6898], ["B", "2e", 0.3385, 0.25, 0.4897], ["B", "4f", 0.031, 0.5763, 0.1842], ["B", "4f", 0.4672, 0.1615, 0.8173], ["O", "2e", 0.3063, 0.25, 0.2906], ["O", "2e", 0.4005, 0.25, 0.9002], ["O", "4f", 0.1752, 0.5085, 0.3213], ["O", "4f", 0.1869, 0.6415, 0.1025], ["O", "4f", 0.3015, 0.0805, 0.8805], ["O", "4f", 0.3666, 0.1644, 0.593]], "relaxed_in": "r²SCAN", "starting_structure": "a calculated one from the Materials Cloud three-dimensional crystals database, as copied in the data set Massive Atomic Diversity"}, "ground_state": {"method": "r²SCAN", "program": "dft", "energy_above_hull_meV_per_atom": 0, "magnetic_order": "none"}, "notes_on_the_results": {"notes": ["Every transition is moved up by 0.93 eV, which makes the least direct gap 5.12 eV, as in HSE06. The band gap in HSE06 is 4.76 eV, and without phonons nothing is absorbed between the two.", "The transition across r²SCAN's least direct gap, at the zone-boundary point k = (0, 0, 0.5), is forbidden or nearly so: its Kane energy 2|p|²/m is under 0.01 eV. The first transition at that point whose mean Kane energy is 1 eV or more lies 0.67 eV higher.", "Some polarisation reaches 1 per μm at 5.23 eV, and at 5.51 eV all of them do, a spread of 0.29 eV. The first polarisation lies along b and the last at 18° from c, 90° apart.", "Up to 12 eV, the mean ε₂, smoothed, has a peak of 4.6 at 8.1 eV.", "Spin–orbit coupling, which is left out, narrows the least direct gap by 0.34 eV, and may move the onsets by as much."]}, "run_times": {"this_property": ["HSE06 single point with band energies (36 atoms, 12 k-points, bands at 6 k-points): 33 s on 16 vCPUs (AMD EPYC).", "r²SCAN single point with independent-particle optics, 2 runs (36 atoms, 48 k-points): 19 s (1 k-point for the optics, 58 empty bands) and 6.1 min (94 empty bands) on 16 vCPUs (AMD EPYC).", "Together these used 1.8 vCPU-hours."]}}